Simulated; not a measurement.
{"formula": "Nb2MoB6", "space_group": "P6/mmm", "property": "magnetic moments under pressure", "method": {"name": "r²SCAN, from cells of slightly less and more volume with the shape and atoms relaxed, at 0 K", "program": "dft", "known_error": "In our tests of r²SCAN on three strongly magnetic metals, the net moment's fall with pressure was within 12% of the measured one in two of them, but three times too small in YFe₂, and in 29 crystals whose d ln m/d ln V was 1 or more, another meta-GGA found no magnetic order in half, and typically differed by a factor of two in the rest."}, "caution": "The crystal's structure or ground state is in some doubt; see the notes after the results.", "structure": {"cell": {"a": 5.314, "c": 3.343}, "sites": [["Nb", "2c", "1/3", "2/3", 0], ["Mo", "1a", 0, 0, 0], ["B", "6k", 0.3316, 0, 0.5]], "relaxed_in": "r²SCAN", "starting_structure": "a calculated one from the Alexandria database"}, "values": {"log_moment_slope_with_log_volume": 4.04, "hydrostatic_bulk_modulus_GPa": 296}, "ground_state": {"method": "r²SCAN", "program": "dft", "energy_above_hull_meV_per_atom": 70, "magnetic_order": "antiferromagnetic", "kind_of_order_is_decided_in_this_method": false}, "notes_on_the_results": {"notes": ["With 2% less and more volume (steps of 0.02 in ln V), and the shape and atoms relaxed, in the same magnetic order, the pressure changes by +6.16 and −5.70 GPa, which is a bulk modulus of 296 GPa. Each 1% of volume changes a by 0.30% and c by 0.41%.", "The integral of the spin density's size, which is 0.06 μB per atom, changes by −8.89% when squeezed and by +7.29% when stretched, so d ln m/d ln V is 4.04.", "The remaining notes are on the crystal's structure and ground state.", "The magnetic order is undecided, since the lowest states are too close to rank with confidence. DFT often gives a metal weak moments that the real one lacks, so this one's may not be real."]}, "run_times": {"this_property": ["r²SCAN relaxation in a fixed cell, 6 runs (18 atoms, 528 k-points, spin-polarised): from 19 s to 27 s (both of those: 3 steps) on 16 vCPUs (AMD EPYC), summing to 2.2 min."]}}